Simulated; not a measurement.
{"formula": "W3FeB3", "space_group": "Cmcm", "property": "Bader charges", "method": {"name": "r²SCAN, with Bader's analysis of the density", "program": "our DFT code", "known_error": "In our tests on over 100 crystals, our DFT code's and VASP's mean charges of an element differed by 0.01 e in the median, and by about 0.3 e at most, in perchlorates, where our DFT code's match a calculation with all the electrons."}, "notes": ["A Bader charge is not an oxidation state: in a salt it's usually smaller, and in an alloy it also counts how the atoms share the space.", "Our own script averages the atoms' charges, and gives any maximum of the density on a bond between two like atoms of a non-metal or metalloid to those atoms.", "Electrons between the atoms, as in an electride, count as an atom's unless the density has a maximum there.", "The values leave out spin–orbit coupling.", "The remaining notes are on the crystal's structure and ground state.", "r²SCAN puts the magnetic metals Cr, Fe and Co too low in energy beside many of their compounds, so one that has been made can seem unstable, most of all where that element is among its competing phases.", "r²SCAN can give a metal moments that are too large, or that the real one lacks, and can choose the wrong order."], "values": {"mean_charges_e": {"W": 0.84, "Fe": 0.04, "B": -0.85}, "mean_basin_volumes_Å3": {"W": 12.8, "Fe": 9.6, "B": 8.1}}, "structure": {"cell": {"a": 3.135, "b": 8.494, "c": 10.868}, "sites": [["W", "4c", 0, 0.0036, 0.25], ["W", "8f", 0, 0.2915, 0.1075], ["Fe", "4a", 0, 0, 0], ["B", "4c", 0, 0.7114, 0.25], ["B", "8f", 0, 0.4089, 0.6059]], "relaxed_in": "r²SCAN", "starting_structure": "a guess, made by putting other elements into another crystal's structure, and relaxing or resizing it with learned potentials"}, "ground_state": {"method": "r²SCAN", "program": "our DFT code", "energy_above_hull_meV_per_atom": 5, "magnetic_order": "ferromagnetic"}, "run_times": {"this_property": ["Our DFT code, r²SCAN single point with Bader charges (14 atoms, 768 k-points, spin-polarised): 57 s on 16 vCPUs (AMD EPYC)."]}}